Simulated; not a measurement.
{"formula": "Ag3FeCl2F6", "space_group": "C2/m", "property": "orbital make-up of the electronic states", "method": {"name": "r²SCAN+U (U = 2.5 eV on Fe), with Löwdin's projections of the states", "program": "our DFT code", "known_error": "In our tests on eleven compounds of Cr to Ni, VASP's U, which acts on other orbitals than our DFT code's, gave the d states 1 to 9 points more of the valence edge, in one made the lowest empty state another band's, and moved the d states' centre up by up to 0.4 eV and the anion's p down by up to 0.6 in the five where those were compared, while another choice of orbitals often changes a share by 10 to 60% of itself."}, "notes": ["Our DFT code projects the states on free atoms' orbitals, made orthogonal by Löwdin's method, and our own script averages over energy, so counts and shares are approximate.", "A shell's centre is the mean energy of the middle 80% of its filled states, over all its element's atoms, and its marks are the means around their 10% and 90% points. Its count includes its share of the bonds, so a formally empty shell has one too.", "What a shell has below the lowest energy that is counted, as in the 2s bands of N, O and F, is left out, so its count can be short.", "Energies are from the Fermi level, and states are counted down to −12 eV. A shell may have gaps between its marks, so its centre is a mean and needn't be a level. Weight in a distant band can pull a mark far out, and the centre too.", "The U lowers the filled states of the shell that it acts on and raises the empty ones, so these figures depend on its size.", "Densities of states are of both spins, and are converged to about 5%, except beside narrow peaks and in dips. Those at the Fermi level are averaged over about 0.1 eV, so beside a steep edge they take in its tail.", "The rest of the states lies in shells that aren't named, such as most elements' outer s, or in no orbital, as between the atoms. Most metals' empty p shells aren't projected on, so their neighbours' counts and shares take in part of that weight.", "The remaining notes are on the crystal's structure and ground state.", "r²SCAN+U can choose the wrong magnetic order, or give one to a crystal that really has none."], "caution": "The crystal's structure or ground state is in some doubt; see the notes after the results.", "structure": {"cell": {"a": 11.95, "b": 6.465, "c": 5.017, "beta": 94.7}, "sites": [["Ag", "2a", 0, 0, 0], ["Ag", "4f", 0.25, 0.25, 0.5], ["Fe", "2d", 0, 0.5, 0.5], ["Cl", "4i", 0.1846, 0, 0.8146], ["F", "4i", 0.3678, 0, 0.2668], ["F", "8j", 0.0744, 0.2783, 0.3042]], "relaxed_in": "r²SCAN+U (U = 2.5 eV on Fe)", "starting_structure": "a calculated one from the Alexandria database"}, "values": {"filled_shells": {"Ag 4d": {"electrons_per_atom": 9.6, "centre_eV": -2.61, "lower_mark_eV": -4.8, "upper_mark_eV": -0.9}, "Fe 3d": {"electrons_per_atom": 5.5, "centre_eV": -6.29, "lower_mark_eV": -7.3, "upper_mark_eV": -2.4}, "Cl 3p": {"electrons_per_atom": 5.4, "centre_eV": -3.1, "lower_mark_eV": -5.3, "upper_mark_eV": -0.8}, "F 2p": {"electrons_per_atom": 5.7, "centre_eV": -3.48, "lower_mark_eV": -5.2, "upper_mark_eV": -1.6}}, "states_at_the_fermi_level_per_eV_per_atom": 0.2, "mean_states_per_eV_per_atom_in_ranges_from_the_fermi_level": {"−1.5 to 0 eV": 0.65, "−0.3 to 0 eV": 0.26, "0 to 0.3 eV": 0.36, "0 to 1.5 eV": 0.11}, "shares_at_the_fermi_level_percent": {"Ag 4d": 49, "Cl 3p": 29, "F 2p": 18, "Fe 3d": 1, "the rest": 3}, "states_at_the_fermi_level_per_eV_per_atom_of_its_element": {"Ag 4d": 0.39, "Fe 3d": 0.018, "Cl 3p": 0.34, "F 2p": 0.072}}, "ground_state": {"method": "r²SCAN+U", "program": "our DFT code", "energy_above_hull_meV_per_atom": 57, "magnetic_order": "ferrimagnetic", "kind_of_order_is_decided_in_this_method": false}, "notes_on_the_results": {"notes": ["Within 1.5 eV of the Fermi level the density of states, per eV and atom and averaged over about 0.1 eV, is highest (1.05) at −1.40 eV. Within 1.5 eV of the Fermi level it is lowest (0.000) at the upper end of that range.", "The remaining notes are on the crystal's structure and ground state.", "The magnetic order is undecided, since the runs disagree on how the lowest states rank.", "The electrons with a U may settle in several states, and this is the lowest that a search found in this cell.", "The crystal comes out as a metal with its U, which suits insulators: a U favours moments, and an order of charges or orbitals that would open a gap can be missed."]}, "run_times": {"this_property": ["Our DFT code, r²SCAN+U single point with density of states (12 atoms, 252 k-points, 1,872-point k-mesh for the density of states, spin-polarised): 3.5 min on 16 vCPUs (Intel Xeon)."]}}